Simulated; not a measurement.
{"formula": "YPdAl", "space_group": "Pnma", "property": "electric field gradients and quadrupole couplings", "method": {"name": "r²SCAN", "program": "dft", "known_error": "In our tests on 74 crystals, 83 quadrupole couplings of various elements lay typically 10% from the measured ones, and within 25% four times in five, though small ones can be far off."}, "notes": ["The gradients are for atoms at rest. Vzz is the tensor's principal value of largest size. A coupling is the size of eQVzz/h, for the isotope's tabulated quadrupole moment Q (Stone, IAEA, INDC(NDS)-0833, 2021)."], "caution": "Some of these results are doubtful; see the notes after them.", "values": {"sites": {"Y": {"Vzz_1e21_V_per_m2": 5.14, "asymmetry": 0.13}, "Pd": {"Vzz_1e21_V_per_m2": null}, "Al": {"Vzz_1e21_V_per_m2": -1.15, "asymmetry": 0.73, "Vzz_axis": "at 62° to its shortest bond (to Pd)", "isotope": "27Al", "quadrupole_coupling_size_MHz": 4.07, "highest_NQR_line_MHz": 1.13}}}, "structure": {"cell": {"a": 6.933, "b": 4.45, "c": 7.707}, "sites": [["Y", "4c", 0.0312, 0.25, 0.1813], ["Pd", "4c", 0.2759, 0.25, 0.884], ["Al", "4c", 0.1457, 0.25, 0.5639]], "relaxed_in": "r²SCAN", "starting_structure": "a calculated one from the Materials Project"}, "ground_state": {"method": "r²SCAN", "program": "dft", "energy_above_hull_meV_per_atom": 0, "magnetic_order": "none"}, "notes_on_the_results": {"notes": ["In 10²¹ V/m², Vzz comes out as +13.6 (asymmetry 0.40) at Pd. That isn't given as a value, since it's what is left of large parts that cancel, on which our codes have disagreed.", "By Löwdin's projections, Al's p orbital along the axis of Vzz holds 0.88 electrons, and the two across it 0.78 each on average. These counts move charge from anions to cations, so they compare only between sites with like neighbours, and to about 0.03 electron. So small an imbalance says little about the gradient.", "At Y, a coarser mesh of k-points may change the gradient by up to a quarter, or by 0.04 × 10²¹ V/m² where it is small."]}, "run_times": {"this_property": ["r²SCAN single point with electric field gradients, 2 runs (12 atoms): 6 s (400 k-points) and 12 s (784 k-points) on 16 vCPUs.", "r²SCAN single point (12 atoms, 400 k-points): 9 s on 16 vCPUs (AMD EPYC).", "Together these used 7.2 vCPU-minutes."]}}